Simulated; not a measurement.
{"formula": "CsMnSe2", "space_group": "Immm", "property": "effective masses", "method": {"name": "r²SCAN+rVV10 without spin–orbit coupling or phonons, as the bare bands' conductivity masses, averaged over each edge's carriers at 300 K", "program": "The DFT code and BoltzTraP2 26.3.1", "known_error": "We have no test on magnets or on bands as narrow as its holes', whose masses depend strongly on the functional, and whose real carriers often hop as small polarons."}, "notes": ["A carrier's mass is the harmonic mean over directions.", "The distance to the next band is the least at one k-point, among the states within 0.1 eV of the edge.", "The masses are averaged over magnetic domains.", "The moments are held in their order, which a real crystal may have lost at 300 K. Another order, even of nearly the same energy, can halve or double a heavy mass.", "The remaining notes are on the crystal's structure and ground state.", "r²SCAN+rVV10 can choose the wrong magnetic order, or give one to a crystal that really has none."], "caution": "Some of these results are doubtful; see the notes after them.", "values": {"electron_mass_mₑ": 2.6, "electron_masses_by_direction_mₑ": {"along c": 1.8, "along b": 3.4, "along a": 3.5}, "electron_density_of_states_mass_mₑ": 3.7, "effective_density_of_conduction_states_at_300_K_per_cm3": 1.8e+20, "distance_to_the_next_conduction_band_of_its_spin_eV": 0.4, "hole_mass_mₑ": 7.3, "hole_masses_by_direction_mₑ": {"along a": 3.4, "along c": 14, "along b": 23}, "hole_density_of_states_mass_mₑ": 11, "effective_density_of_valence_states_at_300_K_per_cm3": 9.2e+20, "distance_to_the_next_valence_band_of_its_spin_eV": 0.02}, "structure": {"cell": {"a": 6.197, "b": 7.208, "c": 11.579}, "sites": [["Cs", "4i", 0, 0, 0.3219], ["Mn", "4e", 0.2602, 0, 0], ["Se", "4g", 0, 0.2468, 0], ["Se", "4j", 0.5, 0, 0.1627]], "relaxed_in": "r²SCAN+rVV10", "starting_structure": "a calculated one from the Alexandria database"}, "ground_state": {"method": "r²SCAN+rVV10", "program": "dft", "energy_above_hull_meV_per_atom": 79, "magnetic_order": "antiferromagnetic"}, "notes_on_the_results": {"notes": ["The gap of these bands, 0.29 eV, is well under HSE06's, 0.55, but HSE06 can overstate the gaps of such compounds, so either may be the nearer.", "The real crystal may be a metal, without these band edges.", "The magnetic cell is twice as large as the crystal's primitive cell. That folds the bands, so the next band can be the same one, brought from another wavevector.", "The remaining notes are on the crystal's structure and ground state.", "The crystal's relaxation began in space group Imm2 with 8 atoms in the primitive cell, and ended within 0.03 Å of the higher symmetry of space group Immm.", "In its magnetic order, a distortion strains the crystal by up to 0.2%, which is averaged out in the structure that is given.", "Calculated moments can open a gap as narrow as this crystal's in one that is really a metal, as r²SCAN's do in TaSe₂, though a real gap may also be wider."]}, "run_times": {"this_property": ["r²SCAN+rVV10 single point with band energies, 6 runs (16 atoms, 75 k-points, spin-polarised): from 17 s (bands at 2 k-points) to 2.5 min (bands at 320 k-points) on 16 vCPUs (Intel Xeon), summing to 8.7 min.", "BoltzTraP2, band interpolation and Boltzmann transport (16 atoms, 14 bands, 532 irreducible k-points): 4 s on 4 vCPUs (AMD EPYC).", "Together these used 2.3 vCPU-hours."]}}